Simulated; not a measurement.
{"formula": "FePd7", "space_group": "I4/mmm", "property": "surface energy and work function", "of": {"face": "(1 1 4)", "termination": "FePd7, with FePd7 at 2.24 Å beneath it as cut"}, "method": {"name": "r²SCAN on a slab", "program": "dft", "known_error": "In our r²SCAN tests on four faces of Fe and Ni, work functions were 0.25 to 1.0 eV too low, and Fe's mean surface energy matched measurement; other magnets' are untested."}, "notes": ["The slab was started in the crystal's magnetic order, and no other was tried at the face.", "The surface stress is rough: in our test on one face of a metal, it went from 0.8 to 1.9 N/m with the mesh and the thickness.", "The moments are sizes, for each element's outermost atoms, however deep those lie. Each is within a sphere whose radius is about 0.4 of its atom's shortest bond, so a change in that bond at the face changes the value by that alone.", "The cut breaks 34.4 Pd–Pd (2.70 to 2.81 Å) and 11.5 Fe–Pd (2.70 to 2.75 Å) bonds per nm², for the two new faces together.", "The slab is bare and stoichiometric. A learned potential (PET-OMat) chose its cut and starting positions, from which r²SCAN relaxed it. A reconstruction may have been missed, and no other thickness was tried.", "The remaining notes are on the crystal's structure and ground state.", "r²SCAN puts the magnetic metals Cr, Fe and Co too low in energy beside many of their compounds, so one that has been made can seem unstable, most of all where that element is among its competing phases.", "r²SCAN can give a metal moments that are too large, or that the real one lacks, and can choose the wrong order."], "values": {"surface_energy_J_per_m2": 1.59, "work_function_eV": 5.03, "tensile_surface_stress_averaged_over_directions_N_per_m": 2.2, "outer_atoms_move_out_from_slab_middle_A": {"Pd": -0.01, "Fe": -0.16}, "moment_within_spheres_of_topmost_atoms_μB": {"Pd": 0.3, "Fe": 3.6}, "their_moment_within_spheres_in_the_crystal_μB": {"Pd": 0.34, "Fe": 3.58}}, "structure": {"cell": {"a": 3.892, "c": 15.489}, "sites": [["Fe", "2a", 0, 0, 0], ["Pd", "2b", 0, 0, 0.5], ["Pd", "4e", 0, 0, 0.2511], ["Pd", "8g", 0, 0.5, 0.1205]], "relaxed_in": "r²SCAN", "starting_structure": "a calculated one from the Alexandria database", "slab": {"atoms": 40, "thickness_A": 11.2, "surface_cell": {"a": 5.5, "b": 9.89, "gamma": 73.8}}}, "ground_state": {"method": "r²SCAN", "program": "dft", "energy_above_hull_meV_per_atom": 5, "magnetic_order": "ferromagnetic"}, "run_times": {"this_property": ["The learned potential PET-OMat, first guess at the structure, which DFT may not use (8 atoms): 17 s on 4 vCPUs (AMD EPYC).", "The learned potential PET-OMat, screening and relaxations of candidate slabs, 3 runs (at most 96 atoms): from 36 s (1 face) to 2.9 min (14 faces) on 16 vCPUs (AMD EPYC), summing to 4.2 min.", "r²SCAN relaxation in a fixed cell (40 atoms, 28 k-points, spin-polarised, cell with vacuum, 4 steps): 78 s on 16 vCPUs (AMD EPYC).", "r²SCAN relaxation in a fixed cell (16 atoms, 100 k-points, spin-polarised, cell with vacuum, 4 steps): 2.4 min on 4 vCPUs (Intel Xeon Platinum 8488C).", "r²SCAN single point (40 atoms, 60 k-points, spin-polarised, cell with vacuum): 1.8 min on 16 vCPUs (AMD EPYC).", "r²SCAN single point (8 atoms, 1,740 k-points, spin-polarised): 8 s on one H100 GPU.", "r²SCAN single point, 2 runs (spin-polarised): 99 s (16 atoms, 196 k-points, cell with vacuum) and 3.4 min (8 atoms, 1,764 k-points) on 4 vCPUs (Intel Xeon).", "r²SCAN relaxation in a fixed cell, 3 runs (spin-polarised, cell with vacuum, 4 steps): from 1.9 min (48 atoms, 30 k-points) to 2.1 min (24 atoms, 50 k-points) on 16 vCPUs (AMD EPYC), summing to 6.2 min.", "r²SCAN single point, 5 runs (spin-polarised): from 61 s (8 atoms, 1,764 k-points) to 3.6 min (48 atoms, 56 k-points, cell with vacuum) on 16 vCPUs (AMD EPYC), summing to 10 min.", "Together these used 6.9 vCPU-hours and 8 s of an H100.", "These runs were for 5 cuts of its faces together."]}}